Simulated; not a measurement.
{"formula": "CoNb3Te8", "space_group": "P-6m2", "property": "orbital make-up of the electronic states", "method": {"name": "r²SCAN+rVV10, with Löwdin's projections of the states", "program": "our DFT code", "known_error": "In our tests on 61 crystals, our DFT code and VASP agreed within 0.05 eV on a centre and 1 point on a share nine times in ten, but another choice of orbitals often changes a share by 10 to 60% of itself, and typically moves a centre by 0.1 eV, or by 0.3 for an early metal's d and 0.7 for a metal's p."}, "notes": ["Our DFT code projects the states on free atoms' orbitals, made orthogonal by Löwdin's method, and our own script averages over energy, so counts and shares are approximate.", "A shell's centre is the mean energy of the middle 80% of its filled states, over all its element's atoms, and its marks are the means around their 10% and 90% points. Its count includes its share of the bonds, so a formally empty shell has one too.", "Energies are from the Fermi level, and states are counted down to −12 eV, or −17 for Nb 4d, Te 5s and Te 5p. A shell may have gaps between its marks, so its centre is a mean and needn't be a level. Weight in a distant band can pull a mark far out, and the centre too.", "Densities of states are of both spins, and are converged to about 5%, except beside narrow peaks and in dips. Those at the Fermi level are averaged over about 0.1 eV, so beside a steep edge they take in its tail.", "The rest of the states lies in shells that aren't named, such as most elements' outer s, or in no orbital, as between the atoms. Most metals' empty p shells aren't projected on, so their neighbours' counts and shares take in part of that weight.", "These states are calculated without spin–orbit coupling, which would split Te 5p.", "The remaining notes are on the crystal's structure and ground state.", "r²SCAN+rVV10 can give a metal moments that are too large, or that the real one lacks, and can choose the wrong order."], "caution": "The crystal's structure or ground state is in some doubt; see the notes after the results.", "structure": {"cell": {"a": 3.694, "c": 26.794}, "sites": [["Co", "1a", 0, 0, 0], ["Nb", "1d", "1/3", "2/3", 0.5], ["Nb", "2g", 0, 0, 0.2394], ["Te", "2g", 0, 0, 0.4319], ["Te", "2h", "1/3", "2/3", 0.0535], ["Te", "2i", "2/3", "1/3", 0.1716], ["Te", "2i", "2/3", "1/3", 0.3074]], "relaxed_in": "r²SCAN+rVV10", "starting_structure": "a calculated one, made by putting other elements into a structure from the Materials Project or the Crystallography Open Database and relaxing it with the learned potential PET-OMat"}, "values": {"filled_shells": {"Co 3d": {"electrons_per_atom": 8.0, "centre_eV": -1.57, "lower_mark_eV": -3.4, "upper_mark_eV": -0.3}, "Nb 4d": {"electrons_per_atom": 4.3, "centre_eV": -2.35, "lower_mark_eV": null, "upper_mark_eV": -0.5}, "Te 5s": {"electrons_per_atom": 1.8, "centre_eV": -11.29, "lower_mark_eV": -12.7, "upper_mark_eV": -7.5}, "Te 5p": {"electrons_per_atom": 4.2, "centre_eV": -3.01, "lower_mark_eV": -5.2, "upper_mark_eV": -1.0}}, "states_at_the_fermi_level_per_eV_per_atom": 0.48, "mean_states_per_eV_per_atom_in_ranges_from_the_fermi_level": {"−1.5 to 0 eV": 0.9, "−0.3 to 0 eV": 0.56, "0 to 0.3 eV": 0.52, "0 to 1.5 eV": 0.36}, "shares_at_the_fermi_level_percent": {"Nb 4d": 48, "Te 5p": 27, "Co 3d": 19, "Te 5s": 1, "the rest": 5}, "states_at_the_fermi_level_per_eV_per_atom_of_its_element": {"Co 3d": 1.12, "Nb 4d": 0.93, "Te 5s": 0.01, "Te 5p": 0.2}}, "ground_state": {"method": "r²SCAN+rVV10", "program": "our DFT code", "energy_above_hull_meV_per_atom": 48, "magnetic_order": "ferrimagnetic", "kind_of_order_is_decided_in_this_method": false}, "notes_on_the_results": {"notes": ["Part of Nb 4d lies far down, among the s bands, which pull its lower mark down to −6.7 eV, so that isn't given as a value.", "Within 1.5 eV of the Fermi level the density of states, per eV and atom and averaged over about 0.1 eV, is highest (1.48) at −1.45 eV. It stays above half of that from −2.08 to −0.78 eV, which reaches beyond those 1.5 eV. Within 1.5 eV of the Fermi level it is lowest (0.19) at +0.90 eV.", "The remaining notes are on the crystal's structure and ground state.", "The magnetic order is undecided, since the lowest states are too close to rank with confidence.", "In its magnetic order, a distortion shifts atoms by up to 0.01 Å, which is averaged out in the structure that is given."]}, "run_times": {"this_property": ["Our DFT code, r²SCAN+rVV10 single point with density of states (12 atoms, 363 k-points, 1,323-point k-mesh for the density of states, spin-polarised): 2.0 min on 16 vCPUs (AMD EPYC)."]}}